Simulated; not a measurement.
{"formula": "Sc6Pt5Ga", "space_group": "P2/m", "property": "optical response and colour of a metal", "method": {"name": "r²SCAN", "program": "dft", "known_error": "In our tests on 21 metals, its reflectance near 633 nm missed the measured one by 4 percentage points in the median, but by 19 to 28 in copper, TiN and AuAl₂, and in an earlier test by 38 in VN."}, "notes": ["The spectrum is that of independent particles, without local fields or spin–orbit coupling. The free electrons' damping isn't calculated, but taken as 0.1 eV. The transitions between bands are smeared by 0.1 eV, and their lifetimes, which would smooth peaks and dips, are left out.", "A reflectance is a flat surface's at normal incidence, and the colour is that of its mirror reflection in daylight. They and ε are means over polarisations. The film is free-standing and has that mean ε, and the sunlight is AM1.5G. The sphere is far smaller than the wavelength, and a value for a range is a mean over photon energy. The dip is the lowest clear local minimum from 390 to 750 nm, and its place is only rough.", "The lowest plasmon is taken as the first energy at which ε₁ rises through zero with an ε₂ under 2, or under 5 if that zero is sharp. The strongest peak of energy loss can lie far higher. Over 8 eV ε₁ often grazes zero, so the plasmon can be many eV wide, and another zero could have counted. Its energy hasn't been tested against measurement."], "values": {"unscreened_plasma_energy_of_free_electrons_eV": 4.9, "least_unscreened_plasma_energy_over_polarisations_eV": 4.52, "polarisation_of_plasmon_and_onset": "in the direction in which the crystal conducts best", "lowest_plasmon_eV": 12.88, "interband_onset_eV": null, "reflectance_percent": {"450 nm": 26, "550 nm": 43, "633 nm": 57, "650 nm": 59}, "permittivity_at_633_nm": {"ε1": -5.4, "ε2": 8.2}, "dip_in_reflectance": {"wavelength_nm": 420, "reflectance_percent": 25}, "interband_ε2": {"0.5 eV": 69, "0.75 eV": 41, "1 eV": 28, "1.25 eV": 15, "1.5 eV": 11, "2 eV": 7.6, "3 eV": 5.3, "5 eV": 16}, "plasmonic_quality_−ε1/ε2_at_633_nm": 0.66, "colour_CIELAB": {"L*": 72, "a*": 6, "b*": 22, "C*": 23}, "sunlight_absorbed_by_an_opaque_piece_percent": 39, "daylight_through_a_10_nm_film_percent": 51, "width_of_hyperbolic_range_eV": 0.0, "absorption_of_a_small_sphere_in_water_um2_per_um3": {"400 to 700 nm": 26, "700 to 1350 nm": 6.2}, "mean_interband_ε2_from_800_to_2500_nm": 30}, "structure": {"cell": {"a": 4.648, "b": 6.549, "c": 7.432, "beta": 107.99}, "sites": [["Sc", "2i", 0, 0.2403, 0], ["Sc", "4o", 0.3292, 0.2519, 0.6611], ["Pt", "1d", 0.5, 0, 0], ["Pt", "2m", 0.1735, 0, 0.345], ["Pt", "2n", 0.1523, 0.5, 0.2964], ["Ga", "1e", 0.5, 0.5, 0]], "relaxed_in": "r²SCAN", "starting_structure": "a calculated one from the Alexandria database"}, "ground_state": {"method": "r²SCAN", "program": "dft", "energy_above_hull_meV_per_atom": 24, "magnetic_order": "none"}, "notes_on_the_results": {"notes": ["The free electrons' plasma energy is 4.90 eV (5.2 along b, 5.0 along a and 4.5 perpendicular to the ab plane). The plasmon is given for light polarised in the direction in which the crystal conducts best. That polarisation's ε₁ first rises through zero at 2.50 eV, but with an ε₂ of 6.1 that is too damped to count as a plasmon. The lowest zero that is sharp, or has little loss, is the plasmon at 12.88 eV.", "Up to 8 eV, the mean ε₂ of the transitions between bands has a local peak of 17 at 4.8 eV. For light polarised in the direction in which the crystal conducts best, the ε₂ of the transitions between bands is already over 1 at 0.3 eV, the lowest energy that is looked at, so no onset is given. A clear window, in which it stays under 1 just above the plasmon, is looked for only where the plasmon lies under 5 eV.", "At 633 nm, depending on the polarisation, the reflectance runs from 56 to 58%, a contrast of 2 points.", "Between 0.5 and 5 eV, a small sphere of it in water absorbs with its most prominent peak at 2.30 eV, where its cross-section for each volume is 34 μm² per μm³ and ε is −0.99 + 6.0i for the polarisation that absorbs most. The sphere's plasmon needs ε₁ near −3.5 and a small ε₂.", "From 4.90 eV to 5.01 eV, ε₁ is negative for one polarisation and positive for another, and that is the widest of several such stretches. But to count as hyperbolic it has to be larger in size than ε₂ in both, and no such range is 0.05 eV wide. Within that stretch it comes nearest at 4.96 eV, where ε is −0.78 + 16i along b and 0.79 + 16i perpendicular to the ab plane.", "The remaining notes are on the crystal's structure and ground state.", "The crystal's structure is within 0.1 Å of space group Cmmm."]}, "run_times": {"this_property": ["r²SCAN single point with independent-particle optics (12 atoms, 300 k-points, 75-point k-mesh for the optics, 206 bands, k·p interpolation between the k-points): 57 s on 16 vCPUs (AMD EPYC)."]}}